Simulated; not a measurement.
{"formula": "FeZr6Cl14", "space_group": "Cmce", "property": "electric field gradients and quadrupole couplings", "method": {"name": "r²SCAN+rVV10", "program": "dft", "known_error": "In our tests on 74 crystals, 83 quadrupole couplings of various elements lay typically 10% from the measured ones, and within 25% four times in five, though small ones can be far off."}, "notes": ["The gradients are for atoms at rest. Vzz is the tensor's principal value of largest size. A coupling is the size of eQVzz/h, for the isotope's tabulated quadrupole moment Q (Stone, IAEA, INDC(NDS)-0833, 2021). A site's number counts its element's sites in the structure's order.", "The remaining notes are on the crystal's structure and ground state.", "The gap of a halide in r²SCAN+rVV10 is typically 25 to 35% too narrow, by our tests."], "caution": "Some of these results are doubtful; see the notes after them.", "structure": {"cell": {"a": 14.314, "b": 12.76, "c": 11.774}, "sites": [["Fe", "4a", 0, 0, 0], ["Zr", "8f", 0, 0.155, 0.1131], ["Zr", "16g", 0.1219, 0.0739, 0.8809], ["Cl", "8d", 0.2536, 0, 0], ["Cl", "8e", 0.25, 0.3401, 0.25], ["Cl", "8f", 0, 0.1571, 0.7398], ["Cl", "16g", 0.1245, 0.0868, 0.2487], ["Cl", "16g", 0.1241, 0.2455, 0.9927]], "relaxed_in": "r²SCAN+rVV10", "starting_structure": "a calculated one from the Materials Project"}, "values": {"sites": {"Fe": {"Vzz_1e21_V_per_m2": -0.4, "asymmetry": 0.87}, "Zr1": {"Vzz_1e21_V_per_m2": -1.4, "asymmetry": 0.89, "isotope": "91Zr", "quadrupole_coupling_size_MHz": 5.96, "highest_NQR_line_MHz": 1.61}, "Zr2": {"Vzz_1e21_V_per_m2": -10.4, "asymmetry": 0.35, "isotope": "91Zr", "quadrupole_coupling_size_MHz": 44.1, "highest_NQR_line_MHz": 12.9}, "Cl1": {"Vzz_1e21_V_per_m2": -4.86, "asymmetry": 0.14, "Vzz_axis": "at 89° to its shortest bond (to Zr)", "isotope": "35Cl", "quadrupole_coupling_size_MHz": 9.6, "highest_NQR_line_MHz": 4.82}, "Cl2": {"Vzz_1e21_V_per_m2": 8.04, "asymmetry": 0.38, "Vzz_axis": "at 25° to its shortest bond (to Zr)", "isotope": "35Cl", "quadrupole_coupling_size_MHz": 15.9, "highest_NQR_line_MHz": 8.13}, "Cl3": {"Vzz_1e21_V_per_m2": -6.67, "asymmetry": 0.81, "Vzz_axis": "at 81° to its shortest bond (to Zr)", "isotope": "35Cl", "quadrupole_coupling_size_MHz": 13.2, "highest_NQR_line_MHz": 7.27}, "Cl4": {"Vzz_1e21_V_per_m2": -4.88, "asymmetry": 0.43, "Vzz_axis": "at 89° to its shortest bond (to Zr)", "isotope": "35Cl", "quadrupole_coupling_size_MHz": 9.63, "highest_NQR_line_MHz": 4.96}, "Cl5": {"Vzz_1e21_V_per_m2": -4.76, "asymmetry": 0.39, "Vzz_axis": "at 88° to its shortest bond (to Zr)", "isotope": "35Cl", "quadrupole_coupling_size_MHz": 9.4, "highest_NQR_line_MHz": 4.81}}}, "ground_state": {"method": "r²SCAN+rVV10", "program": "dft", "energy_above_hull_meV_per_atom": 0, "magnetic_order": "none"}, "notes_on_the_results": {"notes": ["By Löwdin's projections, Cl2's p orbital along the axis of Vzz holds 1.75 electrons, and the two across it 1.89 each on average; Cl3's p orbital along the axis of Vzz holds 1.89 electrons, and the two across it 1.78 each on average; Cl4's p orbital along the axis of Vzz holds 1.86 electrons, and the two across it 1.77 each on average. These counts move charge from anions to cations, so they compare only between sites with like neighbours, and to about 0.03 electron. In our tests an imbalance of under 0.2 electron followed the gradient poorly.", "Where the asymmetry is near 1, Vzz's sign and axis say little."]}, "run_times": {"this_property": ["r²SCAN+rVV10 single point with electric field gradients (42 atoms, 36 k-points): 57 s on 16 vCPUs (Intel Xeon).", "r²SCAN+rVV10 single point (42 atoms, 36 k-points): 89 s on 16 vCPUs (Intel Xeon).", "Together these used 39 vCPU-minutes."]}}